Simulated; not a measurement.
{"formula": "Nb1.5Mo1.5B2", "space_group": "P4/mbm", "property": "random alloy", "of": {"alloy": "(Nb1-xMox)3B2", "x": 0.5}, "method": {"name": "r²SCAN on a special quasirandom cell of 60 atoms, at 0 K and without the entropy of mixing", "program": "The DFT code, and icet 4.0 for the arrangement", "known_error": "We have no test on such alloys, and in our tests on eight alloys of two metals, the mixing energy missed the measured or fitted one by 17 meV per atom on average, and by 48 in Cu–Au."}, "notes": ["Neither end member was found to have moments, and the cell was calculated without spin.", "Nb is spread evenly over 2 kinds of site, though real atoms may prefer one.", "The formation energy is relative to bcc Mo, bcc Nb and α-rhombohedral B."], "structure": {"cell": {"a": 6.099, "c": 3.227}, "sites": [[{"Nb": 0.5, "Mo": 0.5}, "2a", 0, 0, 0], [{"Nb": 0.5, "Mo": 0.5}, "4h", 0.1765, 0.6765, 0.5], ["B", "4g", 0.3909, 0.8909, 0]], "relaxed_in": "r²SCAN", "starting_structure": "one between the relaxed Nb3B2 and Mo3B2, both begun in the structure of Nb3B2, which is a calculated one from the Materials Project"}, "values": {"mixing_energy_meV_per_atom": -18.5, "interaction_parameter_eV_per_shared_site": -0.123, "formation_energy_eV_per_atom": -0.574, "density_g_per_cm3": 8.44, "volume_Å3_per_atom": 12.0, "volume_above_vegards_law_percent": -0.1}, "ground_state": {"method": "r²SCAN", "program": "dft", "energy_above_hull_meV_per_atom": 70}, "notes_on_the_results": {"notes": ["Among measured and predicted phases the hull is of Nb2MoB2 (P4/mbm), MoB (I4_1/amd) and Mo, and lies 89 meV per atom below the end members in this structure, from which the mixing energy is taken.", "The mixing energy takes the end members on the cell's own k-points, and would be −18.5 meV per atom with them on their usual meshes. In our tests on small cells of metals, the k-points left errors of up to 4 meV per atom in the mixing energy.", "The structure is the supercell's average, in Nb3B2's symmetry, and the atoms lie up to 0.05 Å from its sites. A learned potential took the relaxation's first steps, and DFT finished it.", "Another structure of this formula, one from Alexandria in space group Amm2, lies 62 meV per atom below the crystal. That structure has a formation energy of −0.637 eV per atom and 12.0 Å³ per atom, and is listed with 10 atoms in its primitive cell. On its own mesh of k-points, that structure's gap is zero in r²SCAN."]}, "run_times": {"this_property": ["r²SCAN single point, 13 runs: from 3 s (10 atoms, 72 k-points, spin-polarised) to 67 s (20 atoms, 128 k-points, spin-polarised, light settings) on 4 vCPUs, summing to 3.3 min.", "r²SCAN relaxation (10 atoms, 300 k-points, 5 steps): 10 s on 4 vCPUs (Intel Xeon 6975P-C).", "r²SCAN single point with band energies (10 atoms, 350 k-points, bands at 183 k-points): 14 s on 4 vCPUs (Intel Xeon 6975P-C).", "The learned potential PET-MAD, first guess at the structure, which DFT may not use (10 atoms): 8 s on 4 vCPUs (AMD EPYC).", "r²SCAN single point, 5 runs (10 atoms): from 8 s (300 k-points, spin-polarised, light settings) to 10 s (704 k-points) on 4 vCPUs (Intel Xeon), summing to 44 s.", "r²SCAN single point, 3 runs: from 20 s (10 atoms, 840 k-points) to 3.5 min (60 atoms, 140 k-points) on 16 vCPUs (Intel Xeon), summing to 4.4 min.", "r²SCAN relaxation (10 atoms, 350 k-points, 5 steps): 11 s on 4 vCPUs (Intel Xeon).", "r²SCAN relaxation (60 atoms, 60 k-points, 5 steps): 2.5 min on 16 vCPUs (Intel Xeon).", "r²SCAN single point with band energies (10 atoms, 400 k-points, bands at 198 k-points): 5 s on 16 vCPUs (Intel Xeon).", "The learned potential PET-MAD, relaxations of the shaken end members, with the choice of their supercell (60 atoms): 19 s on 4 vCPUs (AMD EPYC).", "icet and the learned potential PET-MAD, search for a special quasirandom structure, and its relaxation to start DFT from (60 atoms): 24 s on 4 vCPUs (AMD EPYC).", "Together these used 2.2 vCPU-hours.", "Its runs, timed or not, include those on its pure end members."]}}